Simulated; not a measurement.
{"material": "amorphous Zr₅₆Ni₃₆Mo₈", "family": "amorphous metals", "design": {"base": "Zr", "second": "Mo", "second_percent": 8, "third": "Ni", "third_percent": 36, "fourth": null, "fourth_percent": 0}, "nominal_atomic_percent": {"Mo": 8.0, "Ni": 36.0, "Zr": 56.0}, "method": "One cell of this glass, which learned potentials quenched from the melt and DFT then relaxed. One cell's values scatter about the glass's. So fast a quench leaves more disorder than a real glass has, and the composition may really crystallise or unmix. VASP then calculated the cells in r²SCAN at one k-point, without spin. A cell counts as relaxed if no force is over 0.15 eV/Å. For the moduli, our DFT code relaxed the atoms of this cell further, to a tolerance of 0.01 eV/Å, in r²SCAN at one k-point, at VASP's volume and with spin treated as in VASP. No atom moved by more than 0.03 Å. Our DFT code then relaxed the atoms again under each of six strains, at ±1%. A cell gives no moduli if an atom then moves by over 0.15 Å. One k-point is coarse for a metal, so a finer mesh could move the moduli either way. The moduli are Voigt's averages, an upper bound. Neighbours are counted within the mean of their solid-angle shells, and their means are over the atoms. The mean bond length averages each kind of bond's median. The formation energy is from the elements' crystals and molecules, whose runs had their own cutoff and k-meshes, with no correction.", "check_against_measurements": {"summary": "Against measurements on amorphous metals, this method's mean error, and its root-mean-square error in a change, were: density 3% high and 9% (31 cases); Young's modulus 9% low and 17% (58 cases, and 2 with no value). Over amorphous materials of all sorts, they were 1% high and 2% for 50 bond lengths, and 1% high and 13% for 53 coordination numbers. No formation energy or thermal conductivity was compared. Magnetisations were compared almost only for alloys rich in Fe, Co and Ni. The spins start parallel, so a dilute alloy can keep a moment here and really be no ferromagnet, as Co₄₅Y₅₅ did, with 0.12 T. Moduli for which DFT relaxed the atoms under strain, as here, weren't compared with measurements. In those that were, a learned potential proposed how the atoms shift, which relaxes them less fully, and so gives stiffer values. So this record's method is probably further below measured moduli, on average, than that comparison shows.", "properties": {"density": {"bar": "missed, with an error in a change of 9%, against a bar of 5.5% and 80% for predicting no change", "least_change_taken_as_resolved": "10%"}, "Young's modulus": {"bar": "unchecked", "least_change_taken_as_resolved": "22%"}}}, "atoms_in_the_cell": {"Mo": 8, "Ni": 36, "Zr": 56}, "density_g_per_cm3": 7.43, "youngs_modulus_gpa": 70.254, "mean_coordination": 12.24, "mean_bond_length_angstrom": 2.937, "formation_energy_ev_per_atom": -0.19, "bulk_modulus_gpa": 127.322, "shear_modulus_gpa": 24.948, "failures": [], "structure_from_the_learned_potential": {"cubic_cell_side_angstrom": 12.155, "positions_angstrom": {"Mo": [[11.395, 5.57, 5.484], [1.895, 2.948, 2.228], [2.204, 8.689, 8.699], [8.264, 9.081, 0.108], [0.285, 3.135, 9.406], [1.888, 2.081, 7.726], [6.601, 10.182, 10.904], [3.209, 4.327, 0.549]], "Ni": [[5.26, 7.419, 2.5], [6.048, 8.123, 6.703], [5.205, 4.946, 11.013], [8.372, 6.121, 12.152], [9.181, 9.818, 6.264], [6.838, 2.684, 1.54], [11.401, 9.714, 2.916], [2.115, 8.766, 5.687], [8.688, 4.733, 8.793], [9.564, 1.336, 2.227], [7.707, 11.461, 2.826], [8.826, 9.339, 2.695], [5.163, 8.452, 9.12], [6.404, 4.023, 3.951], [1.809, 6.072, 5.425], [9.397, 1.76, 5.588], [10.988, 9.43, 11.183], [5.96, 3.482, 9.127], [0.678, 4.927, 3.481], [3.131, 9.521, 1.988], [5.615, 0.516, 2.068], [0.974, 10.279, 10.142], [11.67, 9.821, 5.551], [5.316, 11.156, 9.049], [11.471, 3.153, 1.403], [9.437, 2.267, 9.359], [5.583, 1.962, 5.425], [5.385, 11.475, 4.224], [2.156, 11.834, 11.74], [10.953, 5.98, 8.525], [11.893, 11.812, 11.709], [4.845, 11.87, 11.665], [1.692, 1.092, 3.908], [1.466, 4.986, 10.741], [10.633, 5.712, 2.932], [4.881, 1.568, 7.838]], "Zr": [[9.031, 6.823, 6.994], [3.131, 0.268, 9.407], [9.422, 0.23, 7.547], [3.177, 7.208, 0.879], [0.403, 7.427, 10.4], [9.247, 7.483, 10.102], [0.636, 5.349, 0.986], [1.347, 2.238, 11.736], [9.037, 4.111, 1.642], [9.884, 11.471, 4.348], [9.207, 11.198, 10.377], [4.401, 2.541, 3.222], [0.02, 0.817, 6.033], [4.735, 2.187, 12.089], [10.559, 7.594, 1.015], [10.21, 1.777, 11.763], [3.675, 6.987, 6.921], [3.65, 9.663, 10.991], [4.102, 8.841, 4.192], [7.541, 9.467, 8.28], [7.764, 7.075, 2.395], [3.44, 0.57, 5.774], [6.108, 6.254, 5.038], [7.528, 1.645, 3.818], [11.957, 0.454, 9.326], [6.642, 12.005, 6.483], [8.81, 4.751, 4.762], [1.285, 5.12, 7.944], [0.905, 9.688, 0.746], [4.34, 3.921, 6.54], [10.636, 3.524, 7.319], [3.208, 12.082, 1.842], [1.619, 3.39, 5.291], [3.47, 3.47, 9.541], [6.151, 7.402, 11.563], [10.026, 10.965, 1.164], [7.588, 3.795, 11.05], [6.826, 0.991, 9.566], [7.461, 0.454, 0.43], [7.162, 9.409, 4.713], [10.865, 9.674, 8.363], [3.302, 5.422, 3.389], [1.385, 10.646, 4.001], [10.115, 7.914, 4.397], [5.804, 4.976, 1.518], [5.833, 9.925, 1.601], [11.04, 2.929, 3.981], [10.631, 4.721, 10.837], [0.886, 7.606, 3.459], [6.367, 6.027, 8.491], [0.189, 7.668, 6.922], [0.038, 0.616, 2.034], [7.414, 2.991, 7.053], [3.467, 6.577, 10.011], [1.336, 10.758, 7.269], [4.315, 10.023, 7.116]]}}, "structure_relaxed_by_dft": {"cubic_cell_side_angstrom": 12.132, "positions_angstrom": {"Mo": [[11.332, 5.597, 5.406], [1.862, 2.836, 2.237], [2.157, 8.665, 8.723], [8.295, 9.034, 0.07], [0.31, 3.14, 9.222], [1.871, 1.924, 7.609], [6.56, 9.967, 10.904], [3.198, 4.226, 0.622]], "Ni": [[5.179, 7.354, 2.493], [6.029, 8.179, 6.686], [5.028, 4.832, 11.067], [8.423, 6.203, 0.023], [9.32, 9.945, 6.306], [7.083, 2.526, 1.089], [11.336, 9.669, 2.858], [2.108, 8.801, 5.675], [8.733, 4.73, 8.722], [9.517, 1.381, 2.221], [7.623, 11.453, 2.951], [8.773, 9.392, 2.617], [5.16, 8.414, 9.112], [6.115, 4.058, 4.273], [1.747, 6.116, 5.421], [9.274, 1.801, 5.5], [10.977, 9.471, 11.147], [5.816, 3.606, 9.021], [0.732, 4.919, 3.455], [3.182, 9.26, 1.937], [5.608, 0.553, 2.075], [1.03, 10.315, 10.168], [11.656, 9.812, 5.534], [5.624, 11.237, 9.003], [11.418, 3.095, 1.345], [9.4, 2.344, 9.292], [5.538, 1.935, 5.428], [5.386, 11.467, 4.211], [2.218, 11.906, 11.72], [10.958, 5.948, 8.516], [11.897, 11.834, 11.684], [4.871, 11.762, 11.663], [1.607, 1.084, 4.06], [1.573, 4.968, 10.738], [10.653, 5.711, 2.881], [4.936, 1.542, 7.787]], "Zr": [[9.033, 6.824, 6.949], [3.233, 0.132, 9.343], [9.439, 0.349, 7.527], [3.151, 7.014, 0.821], [0.423, 7.333, 10.445], [9.266, 7.468, 10.006], [0.596, 5.283, 0.963], [1.182, 2.236, 11.659], [9.066, 4.174, 1.626], [9.856, 11.508, 4.288], [9.09, 11.209, 10.309], [4.272, 2.494, 3.275], [12.051, 0.723, 6.057], [4.552, 2.073, 0.01], [10.551, 7.623, 1.018], [9.913, 1.794, 11.747], [3.654, 7.017, 6.816], [3.673, 9.578, 11.057], [4.149, 8.969, 4.233], [7.589, 9.395, 8.189], [7.703, 7.069, 2.427], [3.462, 0.461, 5.74], [6.14, 6.356, 5.074], [7.418, 1.771, 3.68], [11.906, 0.506, 9.341], [6.682, 12.003, 6.456], [8.747, 4.746, 4.736], [1.3, 5.231, 7.991], [0.93, 9.705, 0.725], [4.354, 3.996, 6.534], [10.637, 3.555, 7.141], [3.238, 11.867, 1.885], [1.566, 3.45, 5.336], [3.372, 3.3, 9.482], [6.137, 7.217, 11.667], [10.045, 11.023, 1.133], [7.537, 4.046, 11.008], [6.8, 1.234, 9.665], [7.367, 0.145, 0.413], [7.228, 9.422, 4.79], [10.941, 9.768, 8.468], [3.398, 5.473, 3.583], [1.329, 10.611, 3.918], [10.084, 7.947, 4.342], [5.826, 4.765, 1.66], [5.894, 9.81, 1.644], [11.014, 2.886, 3.95], [10.613, 4.662, 10.779], [0.924, 7.613, 3.428], [6.445, 6.088, 8.471], [0.108, 7.724, 6.908], [0.09, 0.619, 2.064], [7.364, 3.04, 7.017], [3.555, 6.525, 9.899], [1.398, 10.715, 7.27], [4.367, 10.028, 7.218]]}}, "run_times": ["tight r²SCAN relaxation in our DFT code, 6 runs (100 atoms): 35 to 141 s each on 16 vCPUs (AMD EPYC, Intel Xeon).", "r²SCAN relaxations in our DFT code at a strain of each sign, 32 runs (100 atoms): 89 to 298 s each on 16 vCPUs (AMD EPYC, Intel Xeon)."]}